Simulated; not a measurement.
{"material": "amorphous SiO₂/largely crystalline HfO₂ with an oxide layer of 50% Dy and 50% W", "family": "dipole layers between amorphous silica and largely crystalline hafnia", "design": {"dopant": "Dy", "codopant": "W", "share": 50}, "added_cations_1e14_per_cm2": {"Dy": 3.63, "W": 3.63}, "method": "Learned potentials made this structure. NEP89 quenched the two films, and PET-MAD relaxed them, and then, with every mass set to 25 u, melted the middle of the stack at 5000 K, held it at 3200 K for 4.5 ps, cooled it to 1400 K in 9 ps and then to 100 K, and relaxed it. r²SCAN in our DFT code at 500 eV (PAW, Γ point, dipole correction) then relaxed it for up to 12 steps, towards 0.12 eV/Å. Atoms tagged 0 stayed where the potentials put them, and those tagged 2 moved as one body. The undoped stacks' and crystalline oxides' values were calculated beforehand in our DFT code, with the same PAW files. A threshold shift is the vacuum step of a blank, which is the same stack with a layer of HfO₂, less this stack's. The learned potential is poor for open 4f shells, so it melted Y in place of Dy, and only the DFT relaxation tells the two apart. There Dy is trivalent, with its 4f electrons held in the core, so their levels are left out of the gap.", "check_against_measurements": "This method missed its check: for six elements, differences between mean shifts were 0.32 V off, where 0.25 was allowed and predicting no change gives 0.44. That supports a large change's direction, and not its size. The other quantities are unchecked. Measured with Dy alone, in other stacks: about −0.25 V from a 1 nm cap, of which an unknown share reached the interface (Van Elshocht et al., Journal of Vacuum Science and Technology B 27, 209, 2009). No measured shift was compared for W.", "limits": "There is no silicon channel, gate metal or fixed charge, and the layer was put at the interface by hand. The potentials have no explicit long-range electrostatics. PET-MAD's energies favour large dipoles more than r²SCAN's do, so it probably exaggerates differences between layers. The slab's free faces can set its gap. The melt's height is fixed by an assumed volume for each oxide, which the added thickness mostly repeats.", "note": "This is one small glass. Its step scatters from glass to glass by 0.6 to 1.2 V, depending on the layer, so only the mean of many is a prediction. A state's shares are as our DFT code divides it among the atoms, and another division would give other shares.", "caution": "Some of these results are doubtful; see the notes after them.", "zero_of_the_shifts": "The blank only adds HfO₂ to HfO₂, which should shift nothing, yet its vacuum step lies 0.26 ± 0.05 V from that of the stack with no layer, for an unknown cause. So the zero of these shifts is unsure by about that much, and those from the blank were mostly more negative than the measured ones.", "threshold_shift_of_all_cells_V": {"mean": -0.297, "standard_error": 0.073, "cells": 128, "mean_from_the_stack_with_no_layer": -0.032}, "r2SCAN": {"vacuum_step_hafnia_less_silica_eV": -1.146, "slab_gap_eV": 3.592, "highest_filled_state_shares": {"O": 0.96, "Si": 0.0, "Hf": 0.04, "Dy": 0.0, "W": 0.0}, "lowest_empty_state_shares": {"O": 0.39, "Si": 0.01, "Hf": 0.03, "Dy": 0.04, "W": 0.53}, "threshold_shift_V": -0.694, "largest_force_left_eV_per_angstrom": 0.119, "dopants": {"Dy": {"effective_coordination_number": 5.02, "oxygen_bond_angstrom": 2.239, "share_of_its_oxygens_on_Si": 0.15, "share_of_its_oxygens_on_Hf": 0.3}, "W": {"effective_coordination_number": 4.6, "oxygen_bond_angstrom": 1.837, "share_of_its_oxygens_on_Si": 0.1, "share_of_its_oxygens_on_Hf": 0.35}}, "Si_O_Si_bridges": 46, "oxygens_on_one_Si": 4, "O_O_bonds": 0}, "structure_from_the_learned_potentials": {"cell_angstrom": [10.5, 10.5, 30.0], "elements": "O Si O Si O O Si Si O Si O Si O O O O Si O O O O Si Si O O O Si O O O O O Si O O O O Si O O O O Si O O Si Si Si O O O Si O O Si O O O O O O Si Si O O O O O Si Si Si Si O Hf O O Hf O O O Hf Hf O O O Hf O Hf O Hf O O Hf O O O O Hf O O O O O Hf Hf O O Hf Hf O O Hf Hf O Hf O O Hf O O O O O O O O Hf O Hf O Hf O O O O O O Hf O O O Hf Hf Hf Dy O O O O Dy O O O W O O O O O W Dy W W Dy O O O O O O", "tags": "00111000011111000101011110011001010101110110101111110011011000000000001111222222211212111121222212111111212122222222212111122221112212121111211111111111111111111111111111", "positions_angstrom": [[10.264, 2.8, 5.372], [2.263, 7.018, 6.917], [1.065, 4.021, 12.214], [8.204, 1.712, 10.9], [3.925, 7.536, 10.755], [3.798, 2.827, 8.162], [10.419, 5.594, 7.412], [8.931, 3.667, 5.881], [3.517, 6.931, 5.914], [5.008, 8.305, 11.667], [4.606, 1.26, 10.011], [3.724, 2.582, 9.771], [4.369, 3.786, 10.678], [5.545, 9.551, 10.81], [2.628, 7.058, 8.497], [5.298, 7.05, 7.737], [6.586, 6.3, 8.33], [8.921, 0.89, 12.122], [7.691, 7.498, 8.395], [8.76, 6.853, 10.629], [1.378, 5.684, 6.733], [10.429, 0.35, 12.413], [1.848, 2.625, 12.006], [9.242, 2.433, 9.885], [0.536, 0.102, 10.951], [4.754, 1.205, 6.22], [3.985, 2.627, 6.557], [7.265, 0.791, 9.997], [0.03, 9.849, 13.657], [5.816, 10.239, 8.191], [1.142, 0.468, 6.002], [6.339, 7.403, 11.897], [9.658, 3.0, 8.442], [0.984, 1.536, 12.874], [2.437, 2.69, 6.009], [1.118, 6.608, 13.133], [10.167, 6.987, 8.189], [7.305, 6.346, 11.153], [6.323, 4.565, 15.824], [9.195, 8.754, 15.78], [7.506, 3.908, 5.095], [1.425, 8.327, 10.442], [5.79, 0.208, 9.739], [3.308, 9.922, 7.312], [7.957, 3.521, 14.122], [5.055, 7.336, 6.15], [0.515, 9.486, 9.825], [9.055, 7.581, 9.215], [6.495, 5.756, 9.856], [7.287, 2.795, 11.629], [9.467, 9.077, 9.599], [1.786, 5.493, 12.236], [1.452, 8.335, 6.409], [1.031, 9.946, 8.409], [2.507, 7.197, 10.077], [2.222, 2.35, 10.426], [5.306, 8.948, 5.927], [1.9, 5.833, 10.652], [5.563, 3.956, 13.122], [5.923, 6.235, 5.285], [10.247, 4.506, 8.594], [1.723, 9.815, 6.987], [6.281, 4.722, 5.856], [6.855, 5.044, 7.345], [4.933, 3.802, 5.928], [8.547, 2.899, 7.264], [9.44, 5.187, 6.191], [0.447, 2.175, 7.857], [0.943, 2.064, 6.288], [4.836, 10.209, 6.885], [4.196, 3.934, 12.309], [7.14, 3.885, 12.8], [9.36, 5.363, 19.288], [4.405, 1.724, 17.474], [0.642, 6.324, 24.842], [0.637, 8.765, 24.903], [9.392, 2.377, 24.481], [2.388, 6.373, 22.883], [4.137, 6.322, 24.84], [2.389, 1.125, 22.899], [2.388, 7.619, 24.472], [4.129, 3.848, 19.695], [2.623, 5.484, 16.209], [9.388, 9.098, 23.09], [5.304, 0.317, 18.836], [5.891, 2.377, 24.481], [4.212, 10.318, 21.228], [5.632, 1.214, 20.803], [0.723, 10.44, 21.345], [2.29, 6.454, 20.821], [5.885, 6.377, 22.882], [9.55, 10.398, 19.195], [0.641, 4.96, 23.365], [2.389, 3.843, 23.084], [7.64, 8.765, 24.905], [0.639, 3.522, 24.9], [0.68, 7.988, 17.17], [9.389, 7.621, 24.474], [4.063, 2.434, 21.194], [4.138, 8.207, 17.004], [9.148, 7.982, 18.922], [5.811, 5.45, 19.059], [8.999, 2.885, 20.043], [9.478, 6.785, 20.715], [4.139, 10.212, 23.381], [0.878, 2.281, 20.501], [9.392, 6.373, 22.886], [0.373, 3.988, 19.625], [7.64, 10.213, 23.384], [5.89, 3.848, 23.086], [7.64, 1.08, 24.858], [2.39, 2.375, 24.481], [0.639, 10.212, 23.382], [9.393, 3.843, 23.082], [7.642, 4.959, 23.363], [0.642, 1.078, 24.858], [4.137, 8.764, 24.902], [9.676, 1.077, 20.743], [4.14, 1.078, 24.857], [3.113, 2.133, 18.993], [4.245, 5.264, 21.254], [2.32, 4.913, 19.47], [6.093, 2.834, 19.648], [5.89, 9.102, 23.094], [7.643, 3.522, 24.896], [5.89, 1.129, 22.899], [5.888, 7.62, 24.472], [3.842, 7.561, 20.216], [7.681, 9.266, 19.522], [8.699, 1.736, 15.635], [4.139, 4.959, 23.364], [2.388, 9.098, 23.09], [7.466, 5.236, 21.165], [9.39, 1.124, 22.9], [0.754, 7.629, 20.624], [7.637, 6.325, 24.836], [2.502, 10.061, 19.17], [2.462, 0.932, 20.63], [0.523, 5.162, 21.286], [7.573, 0.247, 21.035], [4.138, 3.52, 24.897], [7.604, 4.201, 19.407], [4.124, 9.058, 18.855], [5.873, 6.694, 20.71], [4.795, 5.725, 16.811], [4.385, 3.736, 17.603], [4.748, 6.893, 14.889], [7.712, 7.816, 21.042], [6.213, 1.839, 16.302], [1.421, 0.828, 15.19], [10.401, 5.634, 15.469], [0.259, 0.137, 16.899], [0.606, 3.802, 17.628], [9.896, 9.162, 17.486], [1.342, 3.098, 15.065], [3.294, 2.646, 12.767], [3.276, 1.006, 16.146], [8.169, 3.722, 17.471], [3.347, 5.246, 12.71], [4.222, 8.569, 15.021], [0.526, 7.798, 14.774], [7.466, 3.13, 15.931], [1.132, 4.528, 16.076], [7.619, 10.396, 15.599], [7.821, 9.744, 17.555], [7.702, 5.272, 12.256], [4.375, 8.752, 13.089], [6.0, 8.218, 19.281], [2.436, 9.037, 14.965], [5.57, 9.725, 15.235]]}, "structure_after_r2SCAN": {"cell_angstrom": [10.5, 10.5, 30.0], "elements": "O Si O Si O O Si Si O Si O Si O O O O Si O O O O Si Si O O O Si O O O O O Si O O O O Si O O O O Si O O Si Si Si O O O Si O O Si O O O O O O Si Si O O O O O Si Si Si Si O Hf O O Hf O O O Hf Hf O O O Hf O Hf O Hf O O Hf O O O O Hf O O O O O Hf Hf O O Hf Hf O O Hf Hf O Hf O O Hf O O O O O O O O Hf O Hf O Hf O O O O O O Hf O O O Hf Hf Hf Dy O O O O Dy O O O W O O O O O W Dy W W Dy O O O O O O", "tags": "00111000011111000101011110011001010101110110101111110011011000000000001111222222211212111121222212111111212122222222212111122221112212121111211111111111111111111111111111", "positions_angstrom": [[10.264, 2.8, 5.372], [2.263, 7.018, 6.917], [1.086, 3.942, 12.198], [8.224, 1.665, 10.913], [3.935, 7.412, 10.78], [3.798, 2.827, 8.162], [10.419, 5.594, 7.412], [8.931, 3.667, 5.881], [3.517, 6.931, 5.914], [5.014, 8.228, 11.657], [4.696, 1.291, 10.023], [3.772, 2.58, 9.77], [4.39, 3.81, 10.657], [5.464, 9.484, 10.762], [2.628, 7.058, 8.497], [5.298, 7.05, 7.737], [6.586, 6.3, 8.33], [8.998, 0.896, 12.133], [7.691, 7.498, 8.395], [8.782, 6.832, 10.615], [1.378, 5.684, 6.733], [10.492, 0.317, 12.414], [1.918, 2.571, 12.011], [9.216, 2.416, 9.872], [0.576, 0.081, 10.942], [4.754, 1.205, 6.22], [3.985, 2.627, 6.557], [7.307, 0.664, 10.066], [0.099, 9.787, 13.636], [5.816, 10.239, 8.191], [1.142, 0.468, 6.002], [6.382, 7.374, 11.881], [9.658, 3.0, 8.442], [1.092, 1.458, 12.877], [2.437, 2.69, 6.009], [1.068, 6.554, 13.041], [10.167, 6.987, 8.189], [7.34, 6.307, 11.139], [6.443, 4.416, 15.825], [9.282, 8.605, 15.763], [7.506, 3.908, 5.095], [1.466, 8.307, 10.441], [5.809, 0.168, 9.75], [3.308, 9.922, 7.312], [8.014, 3.448, 14.076], [5.055, 7.336, 6.15], [0.544, 9.458, 9.826], [9.06, 7.579, 9.211], [6.513, 5.735, 9.846], [7.264, 2.722, 11.631], [9.491, 9.062, 9.614], [1.764, 5.432, 12.186], [1.452, 8.335, 6.409], [1.031, 9.946, 8.409], [2.514, 7.144, 10.078], [2.284, 2.302, 10.431], [5.306, 8.948, 5.927], [1.875, 5.773, 10.602], [5.601, 4.015, 13.09], [5.923, 6.235, 5.285], [10.247, 4.506, 8.594], [1.723, 9.815, 6.987], [6.281, 4.722, 5.856], [6.855, 5.044, 7.345], [4.933, 3.802, 5.928], [8.547, 2.899, 7.264], [9.44, 5.187, 6.191], [0.447, 2.175, 7.857], [0.943, 2.064, 6.288], [4.836, 10.209, 6.885], [4.227, 3.953, 12.288], [7.175, 3.846, 12.78], [9.504, 5.212, 19.242], [4.54, 1.579, 17.43], [0.792, 6.161, 24.797], [0.787, 8.602, 24.859], [9.542, 2.215, 24.436], [2.538, 6.21, 22.838], [4.288, 6.16, 24.796], [2.539, 0.962, 22.854], [2.538, 7.456, 24.428], [4.272, 3.686, 19.658], [2.78, 5.338, 16.221], [9.538, 8.935, 23.045], [5.426, 0.18, 18.793], [6.041, 2.214, 24.436], [4.36, 10.151, 21.177], [5.779, 1.059, 20.76], [0.868, 10.295, 21.301], [2.435, 6.293, 20.781], [6.036, 6.214, 22.838], [9.688, 10.246, 19.16], [0.791, 4.797, 23.32], [2.539, 3.68, 23.039], [7.79, 8.603, 24.86], [0.79, 3.359, 24.855], [0.806, 7.888, 17.119], [9.539, 7.458, 24.429], [4.211, 2.271, 21.155], [4.245, 8.088, 16.995], [9.292, 7.838, 18.885], [5.971, 5.305, 19.013], [9.144, 2.74, 20.01], [9.619, 6.622, 20.674], [4.289, 10.049, 23.336], [1.016, 2.117, 20.429], [9.542, 6.21, 22.842], [0.516, 3.836, 19.582], [7.79, 10.05, 23.339], [6.041, 3.685, 23.041], [7.791, 0.917, 24.813], [2.54, 2.212, 24.437], [0.789, 10.049, 23.337], [9.543, 3.68, 23.037], [7.793, 4.797, 23.318], [0.793, 0.915, 24.813], [4.287, 8.601, 24.857], [9.816, 0.933, 20.705], [4.291, 0.915, 24.812], [3.256, 1.984, 18.952], [4.401, 5.101, 21.212], [2.468, 4.754, 19.437], [6.25, 2.682, 19.623], [6.04, 8.939, 23.049], [7.793, 3.36, 24.851], [6.04, 0.966, 22.854], [6.039, 7.457, 24.428], [3.985, 7.401, 20.19], [7.822, 9.107, 19.494], [8.813, 1.61, 15.522], [4.289, 4.796, 23.32], [2.538, 8.935, 23.046], [7.62, 5.071, 21.12], [9.54, 0.961, 22.856], [0.898, 7.46, 20.593], [7.788, 6.162, 24.791], [2.63, 9.907, 19.133], [2.596, 0.776, 20.584], [0.672, 4.997, 21.244], [7.716, 0.087, 21.0], [4.289, 3.358, 24.853], [7.753, 4.048, 19.353], [4.26, 8.919, 18.852], [6.017, 6.533, 20.668], [4.939, 5.59, 16.805], [4.531, 3.586, 17.572], [4.841, 6.774, 14.879], [7.858, 7.657, 21.009], [6.349, 1.695, 16.268], [1.545, 0.698, 15.159], [10.563, 5.533, 15.437], [0.352, 0.028, 16.846], [0.742, 3.687, 17.585], [10.014, 9.044, 17.458], [1.496, 2.97, 15.035], [3.37, 2.636, 12.755], [3.417, 0.853, 16.103], [8.342, 3.564, 17.416], [3.324, 5.228, 12.688], [4.314, 8.446, 15.026], [0.598, 7.719, 14.734], [7.596, 2.991, 15.89], [1.28, 4.408, 16.039], [7.741, 10.25, 15.558], [7.944, 9.634, 17.534], [7.768, 5.212, 12.21], [4.414, 8.663, 13.091], [6.141, 8.068, 19.254], [2.517, 8.91, 14.964], [5.693, 9.57, 15.22]]}, "notes_on_the_results": {"known_limit": "Where our DFT code holds a lanthanide's 4f shell in the core, it uses pslibrary's PAW files with an added f projector. That projector was set by agreement with VASP, so a repeat in VASP isn't wholly independent. "}, "run_times": ["melt and quench of 2 cells with the learned potential PET-MAD, 64 runs (170 atoms): 2,054 to 5,430 s each on 4 vCPUs (AMD EPYC, Intel Xeon).", "r²SCAN relaxation in our DFT code, 128 runs (170 atoms): 115 to 960 s each on 16 vCPUs (AMD EPYC, Intel Xeon).", "HSE06 single point in our DFT code, 4 runs (170 atoms): 704 to 1,156 s each on 16 vCPUs (AMD EPYC, Intel Xeon)."]}